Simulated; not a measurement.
{"formula": "Sr2CaRhO6", "space_group": "P2_1/c", "property": "magnetocrystalline anisotropy and orbital moments", "method": {"name": "r²SCAN with spin–orbit coupling, in the projected form, by second variation, without the spins' canting", "program": "dft", "known_error": "Our tests hardly cover such a crystal, and so don't give its error. r²SCAN has no unique form for spins that can tilt. On 60 random magnets with small cells, in the DFT code but with older PAW data and coarser k-meshes, the spin–orbit part in its multicollinear form, which we trust less, differed from the projected form's by a median of 21%, and had the other sign for 6."}, "notes": ["These values belong to the calculated collinear order, which may well not be the real one, and another order would have others.", "With 4d and 5d ions we have set three insulators against measurements, whose sizes are uncertain by a factor of two or three. For SrRu₂O₆ and NaOsO₃ r²SCAN gave the measured easy axis, but a smaller size, by up to about five times, or fifteen with canting left out. For (NH₄)₂ReF₆, with rubidium standing in for its ammonium, it gave about twice the size that a powder's susceptibility suggests, and the other sign.", "The anisotropy is for 0 K, and includes the dipolar energy. We haven't tested the orbital moments against measurements.", "An element's sites are numbered as they come in the structure.", "The remaining notes are on the crystal's structure and ground state.", "r²SCAN can choose the wrong magnetic order, or give one to a crystal that really has none."], "caution": "Some of these results are doubtful; see the notes after them.", "structure": {"cell": {"a": 5.735, "b": 5.843, "c": 9.931, "beta": 124.85}, "sites": [["Sr", "4e", 0.26, 0.045, 0.75], ["Ca", "2a", 0, 0, 0], ["Rh", "2d", 0.5, 0, 0.5], ["O", "4e", 0.1938, 0.0223, 0.2718], ["O", "4e", 0.2701, 0.6895, 0.0391], ["O", "4e", 0.3582, 0.2306, 0.0441]], "relaxed_in": "r²SCAN", "starting_structure": "a calculated one from the Alexandria database"}, "values": {"anisotropy_constant_MJ_per_m3": 0.24, "anisotropy_energy_meV_per_magnetic_atom": 0.2, "easy_axis": "[1 0 0.57]", "hard_axis": "b", "direction_is_clear_of_the_known_error": null, "orbital_moments_μB": {"spins along [1 0 0.57]": {"Rh": 0.01, "O1": -0.002, "O2": 0.009, "O3": 0.01}, "spins along [1 0 −0.59]": {"Rh": 0.01, "O1": 0.009, "O2": 0.002, "O3": 0.006}}}, "ground_state": {"method": "r²SCAN", "program": "dft", "energy_above_hull_meV_per_atom": 0, "magnetic_order": "antiferromagnetic"}, "notes_on_the_results": {"notes": ["In the calculated order, spins are parallel out to 5.73 Å, and opposed in all of the Rh–Rh pairs at 5.76 Å and in all at 5.79 Å. The real crystal's pattern can be another.", "These values may be far off, even in sign, since it is an insulator whose Rh has a d orbital of the minority spin that is 55% full.", "Spin–orbit coupling is added to the collinear state by second variation. In r²SCAN the spin moments within atomic spheres are Rh ±1.27, O1 ±0.17, O2 ±0.18, O3 ±0.17 μB. Without spin–orbit coupling, and on a rough k-mesh, the gap is about 0.5 eV.", "The easiest direction comes out as [1 0 0.57]. Spins along [1 0 −0.59] cost 0.204 meV per magnetic atom more, and along b, the hardest, 0.248. The barrier between the first two is K = 0.239 MJ/m³, to within about 0.004 from the k-points and their smearing. In our tests on insulators semilocal functionals have missed by as much as this K, so which direction is easiest is in some doubt.", "In meV per magnetic atom, the energy along [1 0 −0.59] less that along [1 0 0.57] is made of +0.210 from spin–orbit coupling in second variation and −0.006 from the dipolar fields between the atoms (without a sample's shape). Half the change in each element's spin–orbit energy is Sr +0.026, Ca +0.000, Rh +0.181, O +0.002. That splits what two elements cause together equally between them, and would add up to the first part if second order were exact.", "Orbital moments are means over a site's atoms, projected on orthogonalised (Löwdin) atomic orbitals, in second variation, and positive where parallel to the atom's spin.", "The dipolar part is summed over the spin density of the run without spin–orbit coupling. It leaves out each atom's field on itself, taking an atom to be all the points that lie nearest to it.", "In its projected form, r²SCAN sees the spin density only along the direction that is being tested, so a tilt of the spins away from that direction has no exchange field. Symmetry lets the spins cant when they lie along some of these directions. The projected form leaves out the energy of that canting, which can exceed the whole anisotropy, and reverse its sign. Second variation in the multicollinear form, which includes canting but can also give an ion a false anisotropy, above all one of spin ½, would make the whole energy along [1 0 −0.59] less that along [1 0 0.57] +0.202 meV per magnetic atom, in place of +0.204.", "The finest k-mesh has 480 points, with a smearing of 0.05 eV. The directions are compared by their free energies at that smearing. The PAW data and the cutoff, of 594 eV, are the defaults of the DFT code.", "The remaining notes are on the crystal's structure and ground state.", "Without a U, the gap in r²SCAN of a compound with moments on an open d shell can be several times too narrow.", "The ground state leaves out spin–orbit coupling, which is strong on Rh, and can change or remove the moments, and with them the order and any gap."]}, "run_times": {"this_property": ["r²SCAN single point (20 atoms, 60 k-points, spin-polarised): 1.7 min on 4 vCPUs (Intel Xeon).", "NumPy and SciPy, dipolar sum over the spin density: 32 s on 4 vCPUs (Intel Xeon).", "r²SCAN single point with force-theorem magnetic anisotropy, continued from the converged state, 2 runs (20 atoms, 60 k-points, 480-point k-mesh for the non-self-consistent bands, spin-polarised): 18 to 23 min each on 4 vCPUs (Intel Xeon).", "Together these used 2.9 vCPU-hours."]}}